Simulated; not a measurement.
{"series": "Core levels after adsorption of compounds of B on β-Si₃N₄(0001) with 6.0 NH₂ and 6.0 NH per nm²", "what_changes": "the ligands", "about": "These values are gathered from the members' own records, and the series may have further members that aren't given here. A pair of members is compared in the methods that have both. The methods disagree on it if two put it in opposite orders, each by more than any stated margin, and it's otherwise too close to tell if one is within that margin. Signs are counted likewise. A percentage is null where the mean size is within the margin. Agreement between methods doesn't show that they're right.", "quantities": [{"quantity": "B 1s binding energy from the clean face's vacuum level, in eV", "methods_and_checks": ["Plane-wave PAW DFT in VASP 6.6.1, as the difference of total energies with and without a core hole, corrected on a surface for the hole's periodic images. Each functional takes the same structure, which r²SCAN+rVV10 in our DFT code relaxed, mostly from a learned potential's proposal. Each element's binding energies are tied to one measured line, so the functionals' agreement on their size shows little, and it's their changes between members that test them. The runs have a frozen core, and on our test molecules r²SCAN's 2p shifts of Al, Si, P and S were on average 6 to 7% larger than all-electron PySCF's, by up to 0.6 eV, and some metals' were off by as large a share or more. A small shift whose initial- and final-state parts nearly cancel can be off by a larger one. A member with unlike atoms of an element gives the sort that its note names. Unless the quantity names an element, that atom can be of another element from one member to the next, as the one that binds comes first. Outside metals each face has its own zero, its vacuum level, so a change of binding energy between faces includes that of their potentials, and spectra wouldn't show it as it stands. Members can differ in their site and coverage, and their own records have the known errors."], "members": [{"member": "BH3", "note": "1s of B in BH3, bonded to 3 H, and to N of the surface; its sort is unchecked against measurements", "r²SCAN": 192.01, "HSE06": 191.82, "PBEsol": 192.2}, {"member": "BF3", "note": "1s of B in BF3, bonded to 3 F, and to N of the surface; its sort is unchecked against measurements", "r²SCAN": 197.65, "HSE06": 197.52, "PBEsol": 197.55}, {"member": "BCl3", "note": "1s of B in BCl3, bonded to 3 Cl, and to N of the surface; its sort is unchecked against measurements", "r²SCAN": 196.57, "HSE06": 196.46, "PBEsol": 196.6}, {"member": "BMe3", "note": "1s of B in BMe3, bonded to 3 C, and to N of the surface; its sort is unchecked against measurements", "r²SCAN": 192.22, "HSE06": 192.05, "PBEsol": 192.45}], "agreement": {"margin": 0.1, "all methods": {"on_each_member's_sign": {"agree": 4, "disagree": 0}, "on_each_pair's_order": {"agree": 6, "disagree": 0}}, "HSE06 against r²SCAN": {"on_each_member's_sign": {"agree": 4, "disagree": 0}, "on_each_pair's_order": {"agree": 6, "disagree": 0}, "mean_difference": -0.15, "mean_absolute_difference_as_percent_of_the_mean_size": 0.1, "mean_absolute_difference_in_changes_between_members_as_percent_of_their_mean_size": 1.3}, "PBEsol against r²SCAN": {"on_each_member's_sign": {"agree": 4, "disagree": 0}, "on_each_pair's_order": {"agree": 6, "disagree": 0}, "mean_difference": 0.0875, "mean_absolute_difference_as_percent_of_the_mean_size": 0.1, "mean_absolute_difference_in_changes_between_members_as_percent_of_their_mean_size": 5.4}}}, {"quantity": "shift of the named atom's line from the free molecule's, in eV", "methods_and_checks": ["Plane-wave PAW DFT in VASP 6.6.1, as the difference of total energies with and without a core hole, corrected on a surface for the hole's periodic images. Each functional takes the same structure, which r²SCAN+rVV10 in our DFT code relaxed, mostly from a learned potential's proposal. Each element's binding energies are tied to one measured line, so the functionals' agreement on their size shows little, and it's their changes between members that test them. The runs have a frozen core, and on our test molecules r²SCAN's 2p shifts of Al, Si, P and S were on average 6 to 7% larger than all-electron PySCF's, by up to 0.6 eV, and some metals' were off by as large a share or more. A small shift whose initial- and final-state parts nearly cancel can be off by a larger one. A member with unlike atoms of an element gives the sort that its note names. Unless the quantity names an element, that atom can be of another element from one member to the next, as the one that binds comes first. Outside metals each face has its own zero, its vacuum level, so a change of binding energy between faces includes that of their potentials, and spectra wouldn't show it as it stands. Members can differ in their site and coverage, and their own records have the known errors."], "members": [{"member": "BH3", "note": "1s of B in BH3, bonded to 3 H, and to N of the surface; counted from free BH3's B bonded to 3 H; its sort is unchecked against measurements", "r²SCAN": -5.83, "HSE06": -5.87, "PBEsol": -5.99}, {"member": "BF3", "note": "1s of B in BF3, bonded to 3 F, and to N of the surface; counted from free BF3's B bonded to 3 F; its sort is unchecked against measurements", "r²SCAN": -5.26, "HSE06": -5.34, "PBEsol": -5.19}, {"member": "BCl3", "note": "1s of B in BCl3, bonded to 3 Cl, and to N of the surface; counted from free BCl3's B bonded to 3 Cl; its sort is unchecked against measurements", "r²SCAN": -3.41, "HSE06": -3.52, "PBEsol": -3.38}, {"member": "BMe3", "note": "1s of B in BMe3, bonded to 3 C, and to N of the surface; counted from free BMe3's B bonded to 3 C; its sort is unchecked against measurements", "r²SCAN": -3.69, "HSE06": -3.79, "PBEsol": -3.71}], "agreement": {"margin": 0.1, "all methods": {"on_each_member's_sign": {"agree": 4, "disagree": 0}, "on_each_pair's_order": {"agree": 6, "disagree": 0}}, "HSE06 against r²SCAN": {"on_each_member's_sign": {"agree": 4, "disagree": 0}, "on_each_pair's_order": {"agree": 6, "disagree": 0}, "mean_difference": -0.0825, "mean_absolute_difference_as_percent_of_the_mean_size": 1.8, "mean_absolute_difference_in_changes_between_members_as_percent_of_their_mean_size": 2.6}, "PBEsol against r²SCAN": {"on_each_member's_sign": {"agree": 4, "disagree": 0}, "on_each_pair's_order": {"agree": 6, "disagree": 0}, "mean_difference": -0.02, "mean_absolute_difference_as_percent_of_the_mean_size": 1.5, "mean_absolute_difference_in_changes_between_members_as_percent_of_their_mean_size": 8.4}}}, {"quantity": "shift from the substrate's own line, of a surface atom that the species has changed, in eV", "methods_and_checks": ["Plane-wave PAW DFT in VASP 6.6.1, as the difference of total energies with and without a core hole, corrected on a surface for the hole's periodic images. Each functional takes the same structure, which r²SCAN+rVV10 in our DFT code relaxed, mostly from a learned potential's proposal. Each element's binding energies are tied to one measured line, so the functionals' agreement on their size shows little, and it's their changes between members that test them. The runs have a frozen core, and on our test molecules r²SCAN's 2p shifts of Al, Si, P and S were on average 6 to 7% larger than all-electron PySCF's, by up to 0.6 eV, and some metals' were off by as large a share or more. A small shift whose initial- and final-state parts nearly cancel can be off by a larger one. A member with unlike atoms of an element gives the sort that its note names. Unless the quantity names an element, that atom can be of another element from one member to the next, as the one that binds comes first. Outside metals each face has its own zero, its vacuum level, so a change of binding energy between faces includes that of their potentials, and spectra wouldn't show it as it stands. Members can differ in their site and coverage, and their own records have the known errors."], "members": [{"member": "BH3", "note": "1s of surface N bonded to 2 H and Si, and to B of the species; its sort is unchecked against measurements", "r²SCAN": 2.91, "HSE06": 2.93, "PBEsol": 2.76}, {"member": "BF3", "note": "1s of surface N bonded to 2 H and Si, and to B of the species; its sort is unchecked against measurements", "r²SCAN": 3.16, "HSE06": 3.21, "PBEsol": 2.96}, {"member": "BCl3", "note": "1s of surface N bonded to 2 H and Si, and to B of the species; its sort is unchecked against measurements", "r²SCAN": 3.07, "HSE06": 3.12, "PBEsol": 2.88}, {"member": "BMe3", "note": "1s of surface N bonded to 2 H and Si, and to B of the species; its sort is unchecked against measurements", "r²SCAN": 2.36, "HSE06": 2.39, "PBEsol": 2.22}], "agreement": {"margin": 0.1, "all methods": {"on_each_member's_sign": {"agree": 4, "disagree": 0}, "on_each_pair's_order": {"agree": 5, "disagree": 0, "too_close_to_tell": 1}}, "HSE06 against r²SCAN": {"on_each_member's_sign": {"agree": 4, "disagree": 0}, "on_each_pair's_order": {"agree": 5, "disagree": 0, "too_close_to_tell": 1}, "mean_difference": 0.0375, "mean_absolute_difference_as_percent_of_the_mean_size": 1.3, "mean_absolute_difference_in_changes_between_members_as_percent_of_their_mean_size": 4.3}, "PBEsol against r²SCAN": {"on_each_member's_sign": {"agree": 4, "disagree": 0}, "on_each_pair's_order": {"agree": 5, "disagree": 0, "too_close_to_tell": 1}, "mean_difference": -0.17, "mean_absolute_difference_as_percent_of_the_mean_size": 5.9, "mean_absolute_difference_in_changes_between_members_as_percent_of_their_mean_size": 8.6}}}]}